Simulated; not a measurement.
{"title": "Dissociative adsorption, on bare Ru(0001): MoCl₅ dissociates at its bond to Cl", "sort": "dissociative adsorption", "process": "Steps of this sort occur in chemical vapour and atomic layer deposition. These molecules and this surface are one of many combinations that were calculated for comparison, and need not be a working process.", "equation": "MoCl₅ → MoCl₄* + Cl*", "notation": "A star marks what is bound to the surface.", "surface": "bare Ru(0001)", "molecules": ["MoCl₅, molybdenum pentachloride"], "series": [{"series": "on several surfaces: MoCl₅ dissociates at its bond to Cl", "what_changes": "the surface", "here": "bare Ru(0001)"}, {"series": "on bare Ru(0001): MCl₅ dissociates at its bond to Cl", "what_changes": "the central atom M", "here": "Mo"}, {"series": "on bare Ru(0001): a precursor of Mo dissociates at its bond to Cl", "what_changes": "the rest of the precursor", "here": "MoCl₅"}, {"series": "on bare Ru(0001): MoCl₅ loses one Cl after another, the first as it arrives from the gas", "what_changes": "the number of ligands already lost", "here": 0}], "method": {"slab": "The slab was cut from the bulk crystal, with 4 atomic layers. The lowest 2 are held at the bulk's places. The cell has r²SCAN+rVV10's own lattice constants. For this record DFT relaxed all but the 32 held atoms of the slab's 64 (Ru₆₄), in a periodic cell of 10.79 by 10.79 Å at 120° (1.01 nm²) that is 27.5 Å high.", "dft": "Plane-wave PAW DFT in our DFT code, with a cutoff of 510 eV (around which the plane waves fade out), a 3×3 mesh of k-points shifted from Γ by 0.5 and 0.5 of a step, Gaussian smearing of 0.2 eV and a dipole correction. Each gas is one molecule in a box, at the same cutoff. Structures were converged on r²SCAN+rVV10's own forces, to 0.03 eV/Å unless a doubt says otherwise, by our optimiser, in which a learned potential only chooses the next point. Each energy is then a single point with a search for lower electronic states, magnetic ones included. The values in rev-vdW-DF2 and RPBE are such single points on r²SCAN+rVV10's structures, and not those methods' own minima or saddles. RPBE has no dispersion term, so can put a state that dispersion binds, as it does a large adsorbed molecule, far too high.", "search": "Paths were searched with the potential PET-MAD (PET-MAD-S 1.6, learned from r²SCAN without spin), with D3(BJ) added. From 8 choices of reacting atoms it relaxed 224 poses with the bonds half made, tried to climb from 32 of them to saddles, and drove the bonds from 20 other starts, and found 44 paths, repeats included. The choices were of these sorts: over one Ru atom; with the molecule's Mo brought to a Ru atom bonded to nine Ru, and its Cl to a Ru atom bonded to nine Ru; with only the ligand brought to a Ru atom bonded to nine Ru. A second learned potential made 182 further searches for saddles and relaxed 200 poses of the adsorbed gas. 11 of the lowest paths were then tried in DFT. The record gives one that runs downhill from the gas if there is one, and otherwise the lowest, preferring those without side reactions. Each saddle has a negative curvature in DFT, and was followed down on both sides. A lower path, or another reaction altogether, may exist. Any barrier between the gas and the path's start wasn't searched for in DFT.", "zero_point_terms": "They are harmonic, from the vibrations of 8 atoms at and around the reacting bonds, with all the others held. Each is for r²SCAN+rVV10's own states, and needn't suit a method whose value is between others.", "warnings": "The optimiser's points go through the program's interface for dynamics, which can warn of a trajectory's energy whenever the search jumps to an unrelated structure. A real change of electronic state at a given structure shows against its single point, and is then listed as a doubt."}, "known_errors": ["This sort of step missed our check against measurements. Against 10 barriers from the gas to the dissociation of H₂, CH₄ and NH₃ on elemental metals, derived from experiments, r²SCAN+rVV10 was off by 0.34 eV on average (55% of their mean size), and too low in 9. Of 24 differences over 0.3 eV between those cases, r²SCAN+rVV10 had the right sign in 24, and was off by 0.26 eV (35%) on average. Most of the references are for a rigid face, where ours relaxes. That of H₂ on Ru is on the way in from the gas, where ours is a later saddle. No precursor was checked.", "In 97 random steps of this kind, searched with one potential, a second search with twice the tries found a path more than 0.1 eV lower, or one with no barrier, in 16, where barriers averaged 0.9 eV. Three slower ones hadn't ended, and neither search can find a mechanism that wasn't among its routes.", "On our structures, mostly of non-metals, VASP's single points repeated 133 of r²SCAN+rVV10's barriers to 0.008 eV on average (1% of their mean size), and 159 reaction energies to 0.012 eV (1%). A finer k-mesh moved such values by under 0.01 eV on average (under 1%), and by 0.17 eV at most.", "Energies are electronic ones, extrapolated to no smearing, with no zero-point, thermal or entropy terms and no spin–orbit coupling. They hold for this slab and coverage, and the slab's size wasn't varied for this case."], "doubts": ["Some of these results are doubtful; see the notes after them."], "reacting_bonds": {"site_and_mechanism": "with the molecule's Mo brought to a Ru atom bonded to nine Ru, and its Cl to a Ru atom bonded to nine Ru", "bonds_to_break": ["Mo65–Cl66"], "pairs_that_the_search_drew_together": ["Mo65–Ru51", "Cl66–Ru56"]}, "outcome": "Two saddles were found on the path.", "values": [{"quantity": "barrier", "definition": "The energy of saddle 1 less that of the adsorbed complex. It's the path's largest rise from a minimum to a later saddle. The path itself starts 0.09 eV above the latter, and no barrier between those two was calculated.", "eV": {"r²SCAN+rVV10": 0.15, "rev-vdW-DF2": 0.15, "RPBE": 0.12}, "agreement": "The slab's 2 methods with dispersion span 0.00 eV, or 0% of r²SCAN+rVV10's value.", "zero_point_term_to_add_eV": {"r²SCAN+rVV10": -0.02}}, {"quantity": "saddle's energy from the gas", "definition": "The energy of saddle 1 less that of the reactants apart. It's negative where the saddle lies below the gas's level.", "eV": {"r²SCAN+rVV10": -5.81, "rev-vdW-DF2": -5.07, "RPBE": -2.88}, "agreement": "The slab's 2 methods with dispersion agree on the sign, and span 0.74 eV, or 13% of r²SCAN+rVV10's value. RPBE, without dispersion, has the same sign as r²SCAN+rVV10.", "zero_point_term_to_add_eV": {"r²SCAN+rVV10": 0.01}}, {"quantity": "reverse barrier, with further reactions", "definition": "The energy of saddle 1 less that of the path's end. It's the largest such rise on the way back from the path's end. It isn't that of the equation as written, since other bonds have changed too (in the path's end, Ru52–Mo65, Ru58–Cl70, Ru59–Cl70, Ru63–Mo65, Ru63–Cl70 and Ru64–Mo65 formed, and Mo65–Cl70 parted).", "eV": {"r²SCAN+rVV10": 0.65, "rev-vdW-DF2": 0.71, "RPBE": 0.61}, "agreement": "The slab's 2 methods with dispersion span 0.06 eV, or 9% of r²SCAN+rVV10's value.", "zero_point_term_to_add_eV": {"r²SCAN+rVV10": -0.01}}, {"quantity": "adsorption energy", "definition": "The energy of the adsorbed complex less that of the reactants apart. It's negative where the gas binds, before it reacts. Only places near the reacting sites were searched.", "eV": {"r²SCAN+rVV10": -5.96, "rev-vdW-DF2": -5.23, "RPBE": -3.0}, "agreement": "The slab's 2 methods with dispersion agree on the sign, and span 0.73 eV, or 12% of r²SCAN+rVV10's value. RPBE, without dispersion, has the same sign as r²SCAN+rVV10.", "zero_point_term_to_add_eV": {"r²SCAN+rVV10": 0.03}}, {"quantity": "reaction energy, with further reactions", "definition": "The energy of the path's end less that of the reactants apart. It's negative where the step releases energy. The product is the minimum in which this path ends, and may not be the lowest. It isn't that of the equation as written, since other bonds have changed too (in the path's end, Ru52–Mo65, Ru58–Cl70, Ru59–Cl70, Ru63–Mo65, Ru63–Cl70 and Ru64–Mo65 formed, and Mo65–Cl70 parted).", "eV": {"r²SCAN+rVV10": -6.46, "rev-vdW-DF2": -5.79, "RPBE": -3.49}, "agreement": "The slab's 2 methods with dispersion agree on the sign, and span 0.67 eV, or 10% of r²SCAN+rVV10's value. RPBE, without dispersion, has the same sign as r²SCAN+rVV10.", "zero_point_term_to_add_eV": {"r²SCAN+rVV10": 0.02}}, {"quantity": "reaction energy to the lowest product found", "definition": "The same equation's energy, to the lowest product of a separate search over sites and conformers, which a learned potential proposed and DFT relaxed. No path to that product was calculated. This case's series take this value. Its route or site, before it relaxed: with only the ligand brought to a Ru atom bonded to nine Ru. In it Mo65 is bonded to Ru57, Cl69, Cl70, Cl67 and Cl68; Cl66 is bonded to Ru54, Ru59 and Ru55.", "eV": {"r²SCAN+rVV10": -6.79, "rev-vdW-DF2": -5.9, "RPBE": -3.45}, "agreement": "The slab's 2 methods with dispersion agree on the sign, and span 0.89 eV, or 13% of r²SCAN+rVV10's value. RPBE, without dispersion, has the same sign as r²SCAN+rVV10."}], "rate_constants": {"about": "log₁₀ of rates in s⁻¹ over one saddle at one site, by harmonic transition-state theory. Each takes its method's energies, and r²SCAN+rVV10's quantum vibrations of the atoms that the zero-point terms cover, with those under 50 cm⁻¹ raised to that. The spread is that of the methods with dispersion. It isn't the whole error, since tunnelling, other paths, anharmonic motion and the other atoms' entropy are left out. None is given where a barrier is too low for the theory, or from a molecule that the method binds by under 3kT. They haven't been checked against measurements, and aren't rates of growth or etching.", "tables": [{"of": "From the adsorbed complex over saddle 1. The molecule can desorb instead, so this doesn't rank gases by how readily they react.", "rates": [{"celsius": 100, "log10_per_second": {"r²SCAN+rVV10": 11.0, "rev-vdW-DF2": 10.9, "RPBE": 11.3}, "spread_in_decades": 0.1}, {"celsius": 200, "log10_per_second": {"r²SCAN+rVV10": 11.4, "rev-vdW-DF2": 11.4, "RPBE": 11.7}, "spread_in_decades": 0.0}, {"celsius": 300, "log10_per_second": {"r²SCAN+rVV10": 11.7, "rev-vdW-DF2": 11.6, "RPBE": 11.9}, "spread_in_decades": 0.1}, {"celsius": 400, "log10_per_second": {"r²SCAN+rVV10": 11.9, "rev-vdW-DF2": 11.8, "RPBE": 12.0}, "spread_in_decades": 0.1}]}]}, "notes": ["In the potential, 8 of the 44 paths that were found reached the product with no saddle.", "In rev-vdW-DF2 the atoms' moments differ much from r²SCAN+rVV10's in the path's end.", "In RPBE the atoms' moments differ much from r²SCAN+rVV10's in the path's end."], "states": {"about": "All of these are r²SCAN+rVV10's, unless a key names another method. An atom's number is its place in the cell, and a bonded neighbour is any atom within about 1.3 times the sum of the covalent radii, which at a saddle can be a mere contact. Energies count from the surface before the step, with any arriving gas far away. An imaginary wavenumber is from DFT's curvature along a direction that the optimiser's model gave, so its size is a lower limit. Atoms' moments are Hirshfeld's. Where a molecule has no bound empty level, its LUMO is a state of its box. A d band's centre is taken from 10 eV below the Fermi level to 5 eV above. The dipole is the whole cell's, and is positive where its positive end is on top.", "in_order": [{"state": "the surface before the step", "is": "a minimum", "bonded_neighbours_Å": {"Ru51": "9 Ru at 2.57 to 2.70", "Ru56": "9 Ru at 2.57 to 2.70"}, "bader_charges_e": {"Ru51": -0.06, "Ru56": -0.06}, "work_function_eV": 5.15, "d_band_centres_from_the_fermi_level_eV": {"Ru51": -1.65, "Ru56": -1.65}, "dipole_e_Å": 0.02}, {"state": "the arriving gas", "is": "a molecule of MoCl₅", "lengths_Å": {"Mo65–Cl66": 2.24}, "bonded_neighbours_Å": {"Mo65": "Cl70 2.22, Cl69 2.23, Cl66 2.24, Cl68 2.31, Cl67 2.31", "Cl66": "Mo65 2.24"}, "bader_charges_e": {"Mo65": 2.08, "Cl66": -0.39}, "moments_muB": {"molecule": 1.0, "Mo65": 0.79}, "homo_lumo_gap_eV": {"r²SCAN+rVV10": 0.49}}, {"state": "the adsorbed complex", "is": "a minimum off the path, the lowest that was found with the gas whole, which may lie at another site", "energy_eV": -5.96, "lengths_Å": {"Mo65–Cl66": 2.59, "Mo65–Ru51": 2.47, "Cl69–Ru62": 2.39}, "bonded_neighbours_Å": {"Ru51": "Mo65 2.47, 9 Ru at 2.53 to 2.74", "Ru62": "Cl69 2.39, 9 Ru at 2.63 to 2.77, Mo65 2.92", "Mo65": "Cl70 2.34, Cl68 2.40, Cl69 2.40, Cl66 2.59, Cl67 2.59, Ru51 2.47, Ru63 2.91, Ru62 2.92", "Cl66": "Ru52 2.47, Ru56 2.55, Mo65 2.59", "Cl69": "Ru62 2.39, Mo65 2.40"}, "bader_charges_e": {"Ru51": -0.06, "Ru62": 0.06, "Mo65": 1.5, "Cl66": -0.5, "Cl69": -0.49, "sum over the atoms from the gas": -1.02}, "moments_muB": {"cell": 0.66, "Ru51": -0.15, "Ru62": -0.06, "Mo65": 1.13, "Cl66": 0.02, "Cl69": 0.04}, "work_function_eV": 5.7, "dipole_e_Å": -0.31, "other_bonds_since_the_reactants": "Ru50–Cl67, Ru52–Cl66, Ru55–Cl67, Ru62–Mo65, Ru62–Cl69, Ru63–Mo65 and Ru63–Cl68 formed"}, {"state": "the path's start", "is": "a minimum", "energy_eV": -5.87, "lengths_Å": {"Mo65–Cl66": 2.64, "Mo65–Ru51": 2.92, "Cl66–Ru56": 2.47}, "other_bonds_since_the_reactants": "Ru49–Cl67, Ru51–Cl68, Ru52–Mo65, Ru53–Cl66, Ru63–Mo65, Ru63–Cl70 and Ru64–Cl67 formed"}, {"state": "saddle 1", "is": "a saddle", "energy_eV": -5.81, "lengths_Å": {"Mo65–Cl66": 3.01, "Mo65–Ru51": 2.91, "Cl66–Ru56": 2.45}, "imaginary_wavenumber_per_cm": 104, "bonded_neighbours_Å": {"Ru51": "Cl68 2.40, 9 Ru at 2.61 to 2.79, Mo65 2.91", "Ru56": "Cl66 2.45, 9 Ru at 2.56 to 2.73", "Mo65": "Cl69 2.32, Cl70 2.37, Cl68 2.39, Cl67 2.65, Ru52 2.41, Ru51 2.91, Ru63 2.96", "Cl66": "Ru56 2.45, Ru53 2.47"}, "bader_charges_e": {"Ru51": 0.07, "Ru56": 0.11, "Mo65": 1.47, "Cl66": -0.5, "sum over the atoms from the gas": -1.05}, "moments_muB": {"cell": 0.53, "Ru51": -0.09, "Ru56": 0.01, "Mo65": 1.09, "Cl66": 0.0}, "work_function_eV": 5.58, "dipole_e_Å": -0.25, "other_bonds_since_the_reactants": "Ru49–Cl67, Ru51–Cl68, Ru52–Mo65, Ru53–Cl66, Ru63–Mo65, Ru63–Cl70 and Ru64–Cl67 formed"}, {"state": "intermediate 1", "is": "a minimum", "energy_eV": -6.31, "lengths_Å": {"Mo65–Cl66": 4.08, "Mo65–Ru51": 3.31, "Cl66–Ru56": 2.49}, "bonded_neighbours_Å": {"Ru51": "Cl68 2.42, 9 Ru at 2.59 to 2.77, Mo65 3.31", "Ru56": "Cl66 2.49, 9 Ru at 2.56 to 2.73", "Mo65": "Ru52 2.29, Ru63 2.88, Ru64 3.16, Ru51 3.31, Cl69 2.29, Cl68 2.45, Cl67 2.45, Cl70 2.49", "Cl66": "Ru57 2.41, Ru53 2.49, Ru56 2.49"}, "bader_charges_e": {"Ru51": 0.12, "Ru56": 0.11, "Mo65": 1.44, "Cl66": -0.46, "sum over the atoms from the gas": -1.11}, "moments_muB": {"cell": 0.62, "Ru51": -0.02, "Ru56": -0.01, "Mo65": 0.95, "Cl66": 0.0}, "work_function_eV": 5.41, "dipole_e_Å": -0.16, "other_bonds_since_the_reactants": "Ru51–Cl68, Ru52–Mo65, Ru53–Cl66, Ru57–Cl66, Ru63–Mo65, Ru63–Cl70, Ru64–Mo65 and Ru64–Cl67 formed"}, {"state": "saddle 2", "is": "a saddle", "energy_eV": -6.31, "lengths_Å": {"Mo65–Cl66": 4.14, "Mo65–Ru51": 3.32, "Cl66–Ru56": 2.49}, "imaginary_wavenumber_per_cm": 31, "bonded_neighbours_Å": {"Ru51": "Cl68 2.42, 9 Ru at 2.59 to 2.77", "Ru56": "Cl66 2.49, 9 Ru at 2.56 to 2.74", "Mo65": "Ru52 2.29, Ru63 2.82, Ru64 3.10, Cl69 2.29, Cl67 2.44, Cl68 2.44, Cl70 2.56", "Cl66": "Ru57 2.42, Ru56 2.49, Ru53 2.49"}, "bader_charges_e": {"Ru51": 0.12, "Ru56": 0.11, "Mo65": 1.42, "Cl66": -0.46, "sum over the atoms from the gas": -1.13}, "moments_muB": {"cell": 0.54, "Ru51": -0.01, "Ru56": -0.01, "Mo65": 0.93, "Cl66": 0.0}, "work_function_eV": 5.4, "dipole_e_Å": -0.15, "other_bonds_since_the_reactants": "Ru51–Cl68, Ru52–Mo65, Ru53–Cl66, Ru57–Cl66, Ru63–Mo65, Ru63–Cl70, Ru64–Mo65 and Ru64–Cl67 formed"}, {"state": "the path's end", "is": "a minimum", "energy_eV": -6.46, "lengths_Å": {"Mo65–Cl66": 4.1, "Mo65–Ru51": 3.18, "Cl66–Ru56": 2.49}, "bonded_neighbours_Å": {"Ru51": "Cl68 2.41, 9 Ru at 2.58 to 2.80, Mo65 3.18", "Ru56": "Cl66 2.49, 9 Ru at 2.56 to 2.76", "Mo65": "Ru52 2.22, Ru63 2.68, Ru64 3.07, Ru51 3.18, Cl69 2.32, Cl67 2.41, Cl68 2.43", "Cl66": "Ru57 2.43, Ru56 2.49, Ru53 2.49"}, "bader_charges_e": {"Ru51": 0.11, "Ru56": 0.1, "Mo65": 1.34, "Cl66": -0.46, "sum over the atoms from the gas": -1.17}, "moments_muB": {"cell": 0.26, "Ru51": -0.01, "Ru56": -0.01, "Mo65": 0.77, "Cl66": 0.0}, "work_function_eV": 5.46, "dipole_e_Å": -0.18, "other_bonds_since_the_reactants": "Ru51–Cl68, Ru52–Mo65, Ru53–Cl66, Ru57–Cl66, Ru58–Cl70, Ru59–Cl70, Ru63–Mo65, Ru63–Cl70 and 2 more formed, and Mo65–Cl70 parted"}]}, "structures": {"about": "Positions in Å of the reacting groups and the atoms that hold them, with the vacuum along +z. The slab is periodic in its plane, so two bonded atoms may be printed a cell apart. The minima and saddles are r²SCAN+rVV10's.", "the path's start": "Ru49 -4.05 10.09 12.33; Ru51 -1.30 5.42 12.39; Ru52 -2.70 7.82 12.24; Ru53 -1.35 10.09 12.33; Ru56 0.02 7.81 12.31; Ru57 1.38 10.15 12.29; Ru58 -5.40 3.10 12.29; Ru59 -6.78 5.45 12.30; Ru63 -4.10 5.42 12.39; Ru64 -5.42 7.81 12.31; Mo65 -2.70 6.89 14.50; Cl66 -0.83 8.74 14.43; Cl67 -4.57 8.75 14.43; Cl68 -1.00 5.21 14.75; Cl69 -2.71 7.44 16.77; Cl70 -4.40 5.22 14.75", "saddle 1": "Ru49 -4.05 10.09 12.33; Ru51 -1.30 5.42 12.39; Ru52 -2.69 7.82 12.26; Ru53 -1.34 10.10 12.31; Ru56 0.02 7.81 12.30; Ru57 1.36 10.14 12.30; Ru58 -5.40 3.11 12.29; Ru59 -6.78 5.44 12.30; Ru63 -4.09 5.42 12.38; Ru64 -5.41 7.81 12.31; Mo65 -2.65 6.91 14.49; Cl66 -0.50 9.01 14.37; Cl67 -4.56 8.74 14.44; Cl68 -0.94 5.26 14.75; Cl69 -2.47 7.62 16.70; Cl70 -4.35 5.28 14.77", "saddle 2": "Ru49 -4.04 10.15 12.30; Ru51 -1.33 5.42 12.35; Ru52 -2.72 7.82 12.42; Ru53 -1.36 10.11 12.32; Ru56 0.01 7.81 12.30; Ru57 1.34 10.12 12.31; Ru58 -5.40 3.12 12.29; Ru59 -6.78 5.45 12.30; Ru63 -4.10 5.41 12.29; Ru64 -5.44 7.81 12.35; Mo65 -3.33 7.03 14.48; Cl66 0.07 9.38 14.23; Cl67 -5.47 8.17 14.73; Cl68 -1.43 5.51 14.77; Cl69 -2.50 8.36 16.15; Cl70 -4.76 4.91 14.53", "the path's end": "Ru49 -4.05 10.15 12.30; Ru51 -1.34 5.41 12.35; Ru52 -2.68 7.88 12.41; Ru53 -1.34 10.12 12.32; Ru56 0.02 7.81 12.30; Ru57 1.35 10.11 12.30; Ru58 -5.40 3.13 12.28; Ru59 -6.78 5.42 12.31; Ru63 -4.11 5.40 12.37; Ru64 -5.43 7.82 12.36; Mo65 -3.25 6.98 14.36; Cl66 0.07 9.38 14.23; Cl67 -5.39 8.01 14.76; Cl68 -1.55 5.28 14.75; Cl69 -2.43 8.07 16.24; Cl70 -5.41 4.57 14.26"}, "notes_on_the_results": {"doubts": ["By the path's end, Ru52–Mo65, Ru58–Cl70, Ru59–Cl70, Ru63–Mo65, Ru63–Cl70 and Ru64–Mo65 formed, and Mo65–Cl70 parted too. The equation doesn't show that, and the energies include it."]}, "run_times": ["search for the step's paths with the learned potential PET-MAD and D3(BJ) (70 atoms): 1,575 s on 16 vCPUs (AMD EPYC).", "first guesses at the step's saddles with the learned potential PET-MAD and D3(BJ) (70 atoms): 334 s on 16 vCPUs (AMD EPYC).", "searches for saddles and their ends with a learned potential, and not DFT, 3 runs (70 atoms): 25 to 110 s each on one shared H100.", "turning groups about their bonds, with no energies: 3 s on 4 vCPUs (AMD EPYC).", "relaxations with a learned potential, and not DFT, 2 runs (70 atoms): 18 to 37 s each on one shared H100.", "checks of the proposed structures with the learned potential PET-MAD and D3(BJ), 2 runs (70 atoms): 18 to 86 s each on 8 vCPUs (AMD EPYC).", "r²SCAN+rVV10 relaxation in our DFT code, with the learned potential PET-MAD choosing the steps (64 atoms): 90 s on 16 vCPUs (AMD EPYC).", "r²SCAN+rVV10 single point in our DFT code, with a search for lower electronic states (64 atoms): 800 s on 16 vCPUs (Intel Xeon).", "r²SCAN+rVV10 relaxation of a molecule in our DFT code, with the learned potential PET-MAD choosing the steps (6 atoms): 71 s on 8 vCPUs (AMD EPYC).", "r²SCAN+rVV10 single point of a molecule in our DFT code, with a search for lower electronic states (6 atoms): 48 s on 8 vCPUs (AMD EPYC).", "r²SCAN+rVV10 search for saddles and their ends in our DFT code, with the learned potential PET-MAD choosing the steps (70 atoms): 24,257 s on 32 vCPUs (AMD EPYC).", "r²SCAN+rVV10 single point in our DFT code, with a search for lower electronic states, 13 runs (70 atoms): 279 to 616 s each on 32 vCPUs (AMD EPYC).", "r²SCAN+rVV10 relaxation in our DFT code, with the learned potential PET-MAD choosing the steps, 8 runs (70 atoms): 337 to 981 s each on 32 vCPUs (AMD EPYC, Intel Xeon).", "search for the lowest product with the learned potential PET-MAD and D3(BJ) (70 atoms): 683 s on 16 vCPUs (AMD EPYC).", "rev-vdW-DF2 single point in our DFT code, with a search for lower electronic states (70 atoms): 184 s on 32 vCPUs (AMD EPYC).", "RPBE single point in our DFT code, with a search for lower electronic states (70 atoms): 113 s on 32 vCPUs (AMD EPYC).", "rev-vdW-DF2 single point of a molecule in our DFT code, with a search for lower electronic states (6 atoms): 30 s on 8 vCPUs (AMD EPYC).", "RPBE single point of a molecule in our DFT code, with a search for lower electronic states (6 atoms): 20 s on 8 vCPUs (AMD EPYC).", "rev-vdW-DF2 single point in our DFT code, with a search for lower electronic states (64 atoms): 385 s on 16 vCPUs (AMD EPYC).", "RPBE single point in our DFT code, with a search for lower electronic states (64 atoms): 439 s on 16 vCPUs (Intel Xeon).", "rev-vdW-DF2 single points on 5 structures in our DFT code, with a search for lower electronic states (70 atoms): 1,192 s on 32 vCPUs (AMD EPYC).", "RPBE single points on 5 structures in our DFT code, with a search for lower electronic states (70 atoms): 1,021 s on 32 vCPUs (Intel Xeon).", "r²SCAN+rVV10 force constants by finite differences in our DFT code, 5 runs (70 atoms): 1,587 to 3,431 s each on 32 vCPUs (AMD EPYC, Intel Xeon).", "r²SCAN+rVV10 force constants by finite differences in our DFT code (6 atoms): 450 s on 8 vCPUs (Intel Xeon).", "r²SCAN+rVV10 force constants by finite differences in our DFT code (64 atoms): 475 s on 16 vCPUs (AMD EPYC)."]}